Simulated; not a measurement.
{"formula": "InAl3N4", "space_group": "Cm", "property": "electric field gradients and quadrupole couplings", "method": {"name": "r²SCAN", "program": "dft", "known_error": "In our tests on 74 crystals, 83 quadrupole couplings of various elements lay typically 10% from the measured ones, and within 25% four times in five, though small ones can be far off."}, "notes": ["The gradients are for atoms at rest. Vzz is the tensor's principal value of largest size. A coupling is the size of eQVzz/h, for the isotope's tabulated quadrupole moment Q (Stone, IAEA, INDC(NDS)-0833, 2021). A site's number counts its element's sites in the structure's order.", "Spin–orbit coupling is left out, which can move the gradients at and beside In. In our tests it moved some heavy elements' by next to nothing, and Bi's in Bi₂Se₃ by over half.", "The remaining notes are on the crystal's structure and ground state.", "The gap in r²SCAN is typically 20 to 30% too narrow, by our tests."], "structure": {"cell": {"a": 11.774, "b": 3.202, "c": 5.575, "beta": 117.84}, "sites": [["In", "2a", 0, 0, 0], ["Al", "2a", 0.2443, 0, 0.5813], ["Al", "2a", 0.4968, 0, 0.5036], ["Al", "2a", 0.7546, 0, 0.0932], ["N", "2a", 0.2037, 0, 0.2049], ["N", "2a", 0.4232, 0, 0.734], ["N", "2a", 0.6861, 0, 0.6944], ["N", "2a", 0.9375, 0, 0.2983]], "relaxed_in": "r²SCAN", "starting_structure": "an ordered model of a disordered alloy, made by putting other elements into a structure from the Materials Project or the Crystallography Open Database and relaxing it with the learned potential PET-OMat"}, "values": {"sites": {"In": {"Vzz_1e21_V_per_m2": -4.39, "asymmetry": 0.67, "isotope": "115In", "quadrupole_coupling_size_MHz": 81.9, "highest_NQR_line_MHz": 13.1}, "Al1": {"Vzz_1e21_V_per_m2": -0.9, "asymmetry": 0.2, "Vzz_axis": "at 41° to its shortest bond (to N)", "isotope": "27Al", "quadrupole_coupling_size_MHz": 3.2, "highest_NQR_line_MHz": 0.952}, "Al2": {"Vzz_1e21_V_per_m2": 1.27, "asymmetry": 0.1, "Vzz_axis": "at 86° to its shortest bond (to N)", "isotope": "27Al", "quadrupole_coupling_size_MHz": 4.49, "highest_NQR_line_MHz": 1.34}, "Al3": {"Vzz_1e21_V_per_m2": 0.9, "asymmetry": 0.51, "Vzz_axis": "at 57° to its shortest bond (to N)", "isotope": "27Al", "quadrupole_coupling_size_MHz": 3.19, "highest_NQR_line_MHz": 0.914}, "N1": {"Vzz_1e21_V_per_m2": 1.43, "asymmetry": 0.17, "isotope": "14N", "quadrupole_coupling_size_MHz": 0.708, "highest_NQR_line_MHz": 0.562}, "N2": {"Vzz_1e21_V_per_m2": -1.24, "asymmetry": 0.55, "isotope": "14N", "quadrupole_coupling_size_MHz": 0.611, "highest_NQR_line_MHz": 0.542}, "N3": {"Vzz_1e21_V_per_m2": 0.68, "asymmetry": 0.21, "isotope": "14N", "quadrupole_coupling_size_MHz": 0.338, "highest_NQR_line_MHz": 0.271}, "N4": {"Vzz_1e21_V_per_m2": 1.42, "asymmetry": 0.15, "isotope": "14N", "quadrupole_coupling_size_MHz": 0.7, "highest_NQR_line_MHz": 0.552}}}, "ground_state": {"method": "r²SCAN", "program": "dft", "energy_above_hull_meV_per_atom": 85, "magnetic_order": "none"}, "notes_on_the_results": {"notes": ["By Löwdin's projections, Al1's p orbital along the axis of Vzz holds 0.45 electrons, and the two across it 0.44 each on average; Al2's p orbital along the axis of Vzz holds 0.44 electrons, and the two across it 0.45 each on average; Al3's p orbital along the axis of Vzz holds 0.44 electrons, and the two across it 0.45 each on average. These counts move charge from anions to cations, so they compare only between sites with like neighbours, and to about 0.03 electron. In our tests an imbalance of under 0.2 electron followed the gradient poorly."]}, "run_times": {"this_property": ["r²SCAN single point with electric field gradients (8 atoms, 432 k-points): 10 s on 4 vCPUs (AMD EPYC).", "r²SCAN single point (8 atoms, 432 k-points): 13 s on 4 vCPUs (AMD EPYC).", "Together these used 92 vCPU-seconds."]}}